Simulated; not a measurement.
{"formula": "Co2C", "space_group": "Pnnm", "property": "phonon-limited electrical resistivity", "method": {"name": "An attempt at harmonic phonons and their coupling to each spin's electrons by linear response in PBEsol, without spin–orbit coupling", "program": "dft", "known_error": "It leaves out magnons and disorder of the spins, and in our tests it gave 0.24 to 0.79 times the measured resistivities of seven magnets that are ordered at 300 K, and Fe's current a polarisation of 21%, against 77% measured in a film (arXiv:2412.20531)."}, "notes": ["It's in PBEsol since the DFT code's linear response in r²SCAN doesn't take magnets.", "The remaining notes are on the crystal's structure and ground state.", "r²SCAN puts the magnetic metals Cr, Fe and Co too low in energy beside many of their compounds, so one that has been made can seem unstable, most of all where that element is among its competing phases.", "r²SCAN can give a metal moments that are too large, or that the real one lacks, and can choose the wrong order."], "values": {"resistivity_300K_microohm_cm": null}, "structure": {"cell": {"a": 4.293, "b": 4.41, "c": 2.855}, "sites": [["Co", "4g", 0.2591, 0.3469, 0], ["C", "2a", 0, 0, 0]], "relaxed_in": "r²SCAN", "starting_structure": "a measured one from the Crystallography Open Database"}, "ground_state": {"method": "r²SCAN", "program": "dft", "energy_above_hull_meV_per_atom": 251, "magnetic_order": "antiferromagnetic"}, "notes_on_the_results": {"notes": ["No value is given. PBEsol loses its moments, so the response would be of another state than the ground state's. Either state may be the real one."]}, "run_times": {"this_property": ["PBEsol single point, 3 runs (6 atoms): from 8 s (160 k-points, spin-polarised) to 36 s (1,536 k-points, spin-polarised) on 4 vCPUs (AMD EPYC), summing to 54 s.", "PBEsol relaxation (6 atoms, 648 k-points, 8 steps): 14 s on 4 vCPUs (AMD EPYC).", "Together these used 4.5 vCPU-minutes."]}}